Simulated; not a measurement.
{"formula": "Ta5VMn4", "space_group": "P4/mmm", "property": "magnetic moments under pressure", "method": {"name": "r²SCAN, from cells of slightly less and more volume with the shape and atoms relaxed, at 0 K", "program": "dft", "known_error": "In our tests of r²SCAN on three strongly magnetic metals, the net moment's fall with pressure was within 12% of the measured one in two of them, but three times too small in YFe₂, and in 29 crystals whose d ln m/d ln V was 1 or more, another meta-GGA found no magnetic order in half, and typically differed by a factor of two in the rest."}, "notes": ["The values leave out spin–orbit coupling.", "The remaining notes are on the crystal's structure and ground state.", "r²SCAN can give a metal moments that are too large, or that the real one lacks, and can choose the wrong order."], "values": {"log_moment_slope_with_log_volume": 12.3, "hydrostatic_bulk_modulus_GPa": 232}, "structure": {"cell": {"a": 3.055, "c": 15.477}, "sites": [["Ta", "1a", 0, 0, 0], ["Ta", "2g", 0, 0, 0.1964], ["Ta", "2g", 0, 0, 0.3927], ["V", "1d", 0.5, 0.5, 0.5], ["Mn", "2h", 0.5, 0.5, 0.0981], ["Mn", "2h", 0.5, 0.5, 0.2945]], "relaxed_in": "r²SCAN", "starting_structure": "a calculated one from the Alexandria database"}, "ground_state": {"method": "r²SCAN", "program": "dft", "energy_above_hull_meV_per_atom": 32, "magnetic_order": "antiferromagnetic"}, "notes_on_the_results": {"notes": ["With 2% less and more volume (steps of 0.02 in ln V), and the shape and atoms relaxed, in the same magnetic order, the pressure changes by +4.89 and −4.40 GPa, which is a bulk modulus of 232 GPa. Each 1% of volume changes a by 0.32% and c by 0.36%.", "The integral of the spin density's size, which is 0.11 μB per atom, changes by −21.16% when squeezed and by +27.89% when stretched, so d ln m/d ln V is 12.26."]}, "run_times": {"this_property": ["r²SCAN relaxation in a fixed cell, 6 runs (20 atoms, 324 k-points, spin-polarised): from 45 s (1 step) to 82 s (4 steps) on 16 vCPUs (AMD EPYC), summing to 6.5 min."]}}